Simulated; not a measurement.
{"series": "Capture at the levels of H_i in Hf₀.₅Zr₀.₅O₂ in hafnia's polar orthorhombic form, with Hf and Zr in alternate (001) planes", "what_changes": "the charge", "about": "These values are gathered from the members' own records, and the series may have further members that aren't given here. A pair of members is compared in the methods that have both. The methods disagree on it if two put it in opposite orders, each by more than any stated margin, and it's otherwise too close to tell if one is within that margin. Signs are counted likewise. A percentage is null where the mean size is within the margin. Agreement between methods doesn't show that they're right.", "quantities": [{"quantity": "the level above the valence band, in eV", "methods_and_checks": ["DFT, in supercells of 120 to 224 sites, with the screened hybrid HSE06, r²SCAN with 1/ε∞ of exact exchange (DD-r²SCAN), the middle-range hybrid HISS and plain r²SCAN. Each has its own band edges and its own curves, along the line between the two charges' minima. A small v is a vacancy. HSE06's levels passed their lab check, missing 55 measured ones, mostly in Si, Ge and GaN, by 0.13 eV on average (10% of the gap), while HISS's and r²SCAN's failed it. HSE06's differences within a host missed by 0.14 eV, nearly their own mean size, its only three in oxides were about 0.4 eV too shallow, and no gate oxide or silicon nitride was checked."], "members": [{"member": "(+1/0)", "note": "0 is never the stable charge.", "HSE06": 5.27, "DD-r²SCAN": 5.66, "HISS": 6.0, "r²SCAN": 4.4}, {"member": "(0/-1)", "note": "0 is never the stable charge. Its own record has further notes.", "HSE06": 2.76, "DD-r²SCAN": 3.1, "HISS": 3.33, "r²SCAN": 1.99}], "agreement": {"margin": 0.03, "all methods": {"on_each_member's_sign": {"agree": 2, "disagree": 0}, "on_each_pair's_order": {"disagree": 0}}, "DD-r²SCAN against HSE06": {"on_each_member's_sign": {"agree": 2, "disagree": 0}, "on_each_pair's_order": {"disagree": 0}, "mean_difference": 0.365, "mean_absolute_difference_as_percent_of_the_mean_size": 9.1, "mean_absolute_difference_in_changes_between_members_as_percent_of_their_mean_size": 2.0}, "HISS against HSE06": {"on_each_member's_sign": {"agree": 2, "disagree": 0}, "on_each_pair's_order": {"disagree": 0}, "mean_difference": 0.65, "mean_absolute_difference_as_percent_of_the_mean_size": 16.2, "mean_absolute_difference_in_changes_between_members_as_percent_of_their_mean_size": 6.4}, "r²SCAN against HSE06": {"on_each_member's_sign": {"agree": 2, "disagree": 0}, "on_each_pair's_order": {"disagree": 0}, "mean_difference": -0.82, "mean_absolute_difference_as_percent_of_the_mean_size": 20.4, "mean_absolute_difference_in_changes_between_members_as_percent_of_their_mean_size": 4.0}}}, {"quantity": "the mean of the two charges' relaxation energies, in eV", "methods_and_checks": ["DFT, in supercells of 120 to 224 sites, with the screened hybrid HSE06, r²SCAN with 1/ε∞ of exact exchange (DD-r²SCAN), the middle-range hybrid HISS and plain r²SCAN. Each has its own band edges and its own curves, along the line between the two charges' minima. A small v is a vacancy. These missed their lab check: 20 in HSE06, mostly in GaN, were too large by 0.17 eV on average (53% of their mean), as an offset and not a factor, though changes within a host were good to 28%."], "members": [{"member": "(+1/0)", "note": "0 is never the stable charge. HSE06's, DD-r²SCAN's, HISS's and r²SCAN's rest on an extended curve.", "HSE06": 1.06, "DD-r²SCAN": 1.15, "HISS": 1.04}, {"member": "(0/-1)", "note": "0 is never the stable charge. Its own record has further notes.", "HSE06": 2.63, "DD-r²SCAN": 2.74, "HISS": 2.97}]}]}